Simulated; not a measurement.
{"formula": "BeSO4", "space_group": "I-4", "property": "refractive index and optical absorption", "method": {"name": "r²SCAN by independent particles, moved to HSE06's gap, without excitons, local fields, phonons or spin–orbit coupling", "program": "dft", "known_error": "In our tests on 54 crystals with direct gaps over 1.2 eV, it missed the refractive index measured below the gap by 3% on average, while Abbe numbers were about a quarter too high, and absorption near the edge was often only half the measured."}, "notes": ["The onsets share the error of HSE06's gap. In our tests on 19 crystals other than halides to which it gave over 6 eV, HSE06 missed the measured gap, mostly an edge of absorption, by 0.65 eV on average, and was usually too narrow.", "The remaining notes are on the crystal's structure and ground state.", "The gap in r²SCAN is typically 20 to 30% too narrow, by our tests."], "structure": {"cell": {"a": 4.494, "c": 6.913}, "sites": [["Be", "2a", 0, 0, 0], ["S", "2c", 0, 0.5, 0.25], ["O", "8g", 0.1371, 0.2665, 0.13]], "relaxed_in": "r²SCAN", "starting_structure": "a measured one from the Crystallography Open Database"}, "values": {"refractive_index_at_long_wavelengths": 1.55, "electronic_permittivity": 2.39, "refractive_index_at_589_nm": 1.56, "refractive_index_at_589_nm_by_polarisation": {"across c": 1.56, "along c": 1.55}, "birefringence_at_long_wavelengths": 0.01, "birefringence_at_589_nm": 0.01, "abbe_number": 96, "onset_of_direct_absorption_at_1_per_μm_eV": 10.14, "onset_above_band_gap_eV": 1.0, "onset_of_direct_absorption_at_10_per_μm_eV": 10.68, "direct_absorption_at_589_nm_per_μm": 0, "efficiency_of_an_ideal_solar_cell_0.5_μm_thick_by_direct_absorption_percent": 0.0}, "ground_state": {"method": "r²SCAN", "program": "dft", "energy_above_hull_meV_per_atom": 0, "magnetic_order": "none"}, "notes_on_the_results": {"notes": ["Every transition is moved up by 1.27 eV, which makes the least direct gap 9.35 eV, as in HSE06. The band gap in HSE06 is 9.14 eV, and without phonons nothing is absorbed between the two.", "The transition across r²SCAN's least direct gap, at Γ, is weak: its Kane energy 2|p|²/m is 0.07 eV, as a mean over polarisations (0.10 across c and 0.00 along c). That is summed over the 2 transitions within about 0.03 eV of the lowest. The first transition at that point whose mean Kane energy is 1 eV or more lies 1.29 eV higher.", "Direct absorption that is under 1 per μm, but can still matter in a thick piece, begins at the least direct gap of 9.35 eV.", "The polarisations' onsets lie close together: their spread, from where one reaches 1 per μm to where all do, is 0.07 eV.", "Up to 16 eV, the mean ε₂, smoothed, has peaks of 5.3 at 11.9 eV, 3.2 at 13.0 eV and 2.8 at 14.2 eV."]}, "run_times": {"this_property": ["HSE06 single point with band energies (6 atoms, 75 k-points, bands at 5 k-points): 7 s on 16 vCPUs (AMD EPYC).", "r²SCAN single point with independent-particle optics, 2 runs (6 atoms, 245 k-points): 6 s (1 k-point for the optics, 14 empty bands) and 20 s (20 empty bands) on 4 vCPUs (AMD EPYC).", "Together these used 3.6 vCPU-minutes."]}}